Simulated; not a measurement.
{"formula": "Cs3Ge2Br5Cl2", "space_group": "I4/mmm", "property": "spin–orbit splittings at the band edges", "method": {"name": "r²SCAN with spin–orbit coupling", "program": "dft", "known_error": "In our tests on 11 semiconductors with no atom heavier than tellurium, r²SCAN's split-off energies were typically 5% under the measured ones (in Carrier and Wei, arXiv:cond-mat/0403409), while its gaps are usually too narrow, and its spin splittings have had only one test against measurement (Sakano et al., arXiv:1205.3005)."}, "notes": ["The bands, and so the gap, were made self-consistent with spin–orbit coupling, with no atom moved.", "The crystal has an inversion, which with time reversal keeps every level twofold, so no band's spins are split.", "Coordinates of k are in the reciprocal axes of the conventional cell."], "caution": "The crystal's structure or ground state is in some doubt; see the notes after the results.", "values": {"r²SCAN_gap_without_the_coupling_eV": 1.05, "r²SCAN_gap_with_the_coupling_eV": 0.98, "valence_top_at": "zone-boundary point k = (0.5, 0.5, 0)", "conduction_bottom_at": "zone-boundary point k = (0.5, 0.5, 0)", "valence_spin_splitting_meV": 0, "valence_spin_splitting_coefficient_α_eV_Å": 0, "conduction_spin_splitting_meV": 0, "conduction_spin_splitting_coefficient_α_eV_Å": 0}, "structure": {"cell": {"a": 5.469, "c": 28.035}, "sites": [["Cs", "2a", 0, 0, 0], ["Cs", "4e", 0, 0, 0.1849], ["Ge", "4e", 0, 0, 0.3987], ["Br", "2b", 0, 0, 0.5], ["Br", "8g", 0, 0.5, 0.0983], ["Cl", "4e", 0, 0, 0.3067]], "relaxed_in": "r²SCAN+rVV10", "starting_structure": "a calculated one from the Alexandria database"}, "ground_state": {"method": "r²SCAN+rVV10", "program": "dft", "energy_above_hull_meV_per_atom": 24, "magnetic_order": "none"}, "notes_on_the_results": {"notes": ["Without the coupling, neither edge is a threefold level that lies clear of the other bands, so no split-off energy is given.", "The remaining notes are on the crystal's structure and ground state.", "At its size, the gap in r²SCAN+rVV10 is typically 20 to 40% too narrow, by our tests, and can be under half the real one."]}, "run_times": {"this_property": ["r²SCAN single point, 2 runs (12 atoms): 6 s (25 k-points) and 19 s (100 k-points) on 4 vCPUs (Intel Xeon).", "r²SCAN single point with band energies, 4 runs (12 atoms, 25 k-points): from 10 s (bands at 5 k-points) to 12 s (bands at 7 k-points) on 4 vCPUs (Intel Xeon), summing to 45 s.", "r²SCAN+SOC single point with band energies (12 atoms, 25 k-points, with a search for the band edges over many further k-points): 11 s on 16 vCPUs (Intel Xeon).", "Together these used 7.6 vCPU-minutes."]}}